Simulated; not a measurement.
{"formula": "Ru2MnGa", "space_group": "P4/mmm", "property": "magnetic ground state among collinear orders", "method": {"name": "r²SCAN", "program": "dft", "known_error": "On metals of V to Ni other than oxides and halides in our tests, it told rightly whether a magnet has a net moment or is an antiferromagnet in 82 of 96, made strong magnets' net moments 14% too large on average, and gave moments to 13 of 22 that have no magnetic order. Its competing phases and elements may have used any of our builds. Put on one zero, their energies agreed within 0.13 meV per atom in nine of ten, but about one magnetic run in fifty ended in another state."}, "notes": ["The moments are spins alone, and a site's is that within a sphere whose radius is about 0.4 of its atom's shortest bond.", "Plain r²SCAN's moments in the antiferromagnetic metals that we tested were about right where the measured ones are large, but 1 to 2 μB too high where those are about 2 μB or less. Plain r²SCAN also gives moments, small or large, to many metals that have no magnetic order."], "caution": "Some of these results are doubtful; see the notes after them.", "structure": {"cell": {"a": 2.988, "c": 5.973}, "sites": [["Ru", "2g", 0, 0, 0.2475], ["Mn", "1c", 0.5, 0.5, 0], ["Ga", "1d", 0.5, 0.5, 0.5]], "relaxed_in": "r²SCAN", "starting_structure": "a calculated one from the Open Quantum Materials Database"}, "values": {"magnetic_order": "antiferromagnetic", "kind_of_order_is_decided_in_this_method": true, "net_moment_μB_per_formula_unit": 0.0, "site_moments_μB": {"Ru": [0.21, -0.21], "Mn": [3.17, -3.17]}, "list_of_orders": [{"order": "the ground state's order (spins opposed in none of the Mn–Mn pairs at 2.99 Å, none at 4.23 Å, all at 5.96 Å and none at 5.98 Å)", "energy_meV_per_magnetic_atom": -10.6}, {"order": "spins opposed in none of the Mn–Mn pairs at 2.99 Å, none at 4.23 Å, half at 5.96 Å and none at 5.98 Å", "energy_meV_per_magnetic_atom": -8.2}, {"order": "parallel spins", "energy_meV_per_magnetic_atom": 0}, {"order": "spins opposed in half of the Mn–Mn pairs at 2.99 Å, all at 4.23 Å, all at 5.96 Å and none at 5.98 Å", "energy_meV_per_magnetic_atom": 15.8}, {"order": "spins opposed in all of the Mn–Mn pairs at 2.99 Å, none at 4.23 Å, all at 5.96 Å and none at 5.98 Å", "energy_meV_per_magnetic_atom": 57}]}, "ground_state": {"method": "r²SCAN", "program": "dft", "energy_above_hull_meV_per_atom": 57}, "notes_on_the_results": {"notes": ["By their coarse meshes of k-points, the list's energies can be several meV off.", "The crystal lies 57 meV per atom above another structure of this formula, one from the Materials Project in space group Fm-3m.", "Spins are parallel out to 4.23 Å, and opposed in 1/3 of the Mn–Mn pairs at 5.97 Å and in half at 6.68 Å. The spins form alternating (001) layers, 6.0 Å apart.", "This is the lowest state found from nine collinear starts. The list's distances and energies, per Mn, are from rougher runs with fewer k-points, on the structure relaxed from parallel spins. With the two compared states relaxed and with the full k-points, this state lies 13.0 meV per Mn below parallel spins. The list leaves out further states, from +21 up."]}}